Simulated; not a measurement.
{"material": "amorphous Ba₀.₅Ge₀.₅O₁.₀₉N₀.₂₇ on GaN", "family": "amorphous insulators on GaN and silicon carbide", "design": {"channel": "GaN", "host": "Ba", "guest": "Ge", "share": 0.5, "nitrogen": 0.2}, "what": "one cell of amorphous Ba₀.₅Ge₀.₅O₁.₀₉N₀.₂₇", "formula": "Ba22Ge22N12O48", "method": "Quenched from the melt with the learned potential PET-MAD, which also gave the vibrations, and relaxed with its cell in r²SCAN (our DFT code). The gap with vibrations is from one snapshot, so its difference from the gap at rest is noisy. A gap is at Γ. It passes over one filled level for every 20 anions, and up to as many empty ones that are spread over fewer than ten atoms. The optical permittivity is from r²SCAN in VASP.", "check_against_measurements": {"summary": "Barriers for holes were compared with 18 photoemission values from three groups, mostly of simple oxides on GaN. A change of insulator within one group's values was 0.63 eV off, against 1.03 eV for predicting no change, but among the metal oxides alone it was hardly better than predicting no change. Barriers for electrons failed the same check (1.6 eV off, no better than no change), and oxynitrides, the interface's own dipole and the other properties are unchecked.", "properties": {"barrier for holes": {"bar": "missed, with an error in a change of 0.63 eV, where 0.5 was allowed and predicting no change gives 1.03", "least_change_taken_as_resolved": "0.65 eV"}}, "failed": {"barrier for electrons": "an error in a change of 1.63 eV, against a bar of 0.50 and 1.60 for predicting no change"}}, "known_limit": "Against 12 measured cases on GaN and SiC, ten of this method's conduction edges were within about 0.8 eV, as often high as low. MgO's was about 3 eV too low, and that of an oxide of Al and Ti 1.5 eV too high. So a change in the barrier for electrons between insulators was no better than predicting none.", "caveats": ["By our own rule, a cell is partly crystallised if its cations' strongest Bragg peak is over half a perfect crystal's. Glassy ones have 0.15 to 0.4 of it, and some lie between.", "The hybrid's gaps of these glasses can miss those of real films by about 2 eV either way. Silica's is 9.9 eV against a measured 8.9 (Afanas'ev and Stesmans, 2000), and MgO's barriers on GaN are 2.3 eV for holes and 0.1 for electrons, against a measured 1.2 and 2.8 (Supardan and colleagues, 2019)."], "quench_ps": 13.8, "partly_crystallised": false, "density_g_cm3": 4.674, "optical_permittivity_zz": 3.279, "gap_ev": {"r2scan": 2.509, "hse06": 3.329, "dielectric_dependent_pbe0": 4.496, "dielectric_dependent_pbe0_with_vibrations": 4.73}, "cations": {"Ba": {"anions_around": 5.955, "median_bond_angstrom": 2.762}, "Ge": {"anions_around": 4.0, "median_bond_angstrom": 1.798}}, "largest_force_left_ev_angstrom": 0.05, "structure_from_learned_potential": {"lattice_angstrom": [[12.593, 0.0, 0.0], [0.0, 12.593, 0.0], [0.0, 0.0, 12.593]], "sites_fractional": [["Ba", 0.3342, 0.3637, 0.7665], ["O", 0.0801, 0.8204, 0.8774], ["O", 0.7794, 0.9042, 0.3553], ["Ba", 0.7399, 0.2553, 0.5644], ["Ge", 0.5459, 0.112, 0.441], ["N", 0.0391, 0.2776, 0.9049], ["O", 0.5481, 0.9844, 0.3838], ["Ge", 0.7469, 0.515, 0.5007], ["O", 0.023, 0.2593, 0.1377], ["O", 0.2216, 0.3065, 0.0495], ["O", 0.2153, 0.8985, 0.5732], ["Ge", 0.2848, 0.5603, 0.1851], ["O", 0.3189, 0.0331, 0.162], ["N", 0.7703, 0.9733, 0.916], ["Ge", 0.1854, 0.1956, 0.622], ["Ba", 0.0071, 0.4519, 0.0269], ["Ge", 0.007, 0.6646, 0.49], ["O", 0.1854, 0.5645, 0.0835], ["Ba", 0.8112, 0.2292, 0.2452], ["Ge", 0.0726, 0.2639, 0.2761], ["O", 0.519, 0.6891, 0.9607], ["Ba", 0.3617, 0.0857, 0.9534], ["Ba", 0.0621, 0.8721, 0.6804], ["O", 0.7202, 0.5549, 0.0292], ["N", 0.7795, 0.0518, 0.1543], ["O", 0.2861, 0.9202, 0.8557], ["O", 0.0613, 0.7778, 0.4317], ["Ge", 0.5139, 0.4306, 0.5953], ["O", 0.4712, 0.7969, 0.5457], ["O", 0.4213, 0.2519, 0.1358], ["O", 0.5652, 0.318, 0.667], ["O", 0.1249, 0.5333, 0.8692], ["Ba", 0.2628, 0.0709, 0.3727], ["Ba", 0.0716, 0.7322, 0.2308], ["O", 0.5657, 0.9241, 0.7828], ["Ge", 0.285, 0.9011, 0.1557], ["N", 0.5781, 0.0401, 0.9966], ["O", 0.0693, 0.1247, 0.5795], ["Ge", 0.9517, 0.129, 0.6575], ["Ba", 0.715, 0.7406, 0.9376], ["O", 0.7204, 0.653, 0.4927], ["Ba", 0.9704, 0.9707, 0.4119], ["Ba", 0.0152, 0.4496, 0.6996], ["Ge", 0.2086, 0.8309, 0.9243], ["Ge", 0.4039, 0.7237, 0.0238], ["O", 0.653, 0.1931, 0.3848], ["Ba", 0.6959, 0.933, 0.6228], ["N", 0.2165, 0.2596, 0.2815], ["O", 0.9069, 0.2545, 0.6887], ["Ge", 0.7607, 0.4564, 0.1155], ["Ba", 0.9764, 0.9506, 0.0054], ["Ba", 0.8178, 0.2109, 0.8956], ["Ba", 0.2817, 0.755, 0.4651], ["O", 0.4017, 0.8451, 0.0937], ["O", 0.0984, 0.5792, 0.5478], ["O", 0.2439, 0.8555, 0.2789], ["O", 0.6572, 0.4039, 0.1905], ["N", 0.1324, 0.0938, 0.9766], ["N", 0.726, 0.7366, 0.7254], ["O", 0.1807, 0.8628, 0.0654], ["O", 0.8689, 0.0449, 0.5884], ["O", 0.9354, 0.8801, 0.1995], ["N", 0.0281, 0.3886, 0.3317], ["O", 0.82, 0.3495, 0.048], ["N", 0.2872, 0.7073, 0.9363], ["O", 0.1686, 0.3333, 0.6252], ["O", 0.3443, 0.4347, 0.2003], ["Ge", 0.2346, 0.5711, 0.9416], ["O", 0.4389, 0.1707, 0.3712], ["Ge", 0.1061, 0.2261, 0.028], ["Ge", 0.0911, 0.1524, 0.8489], ["Ge", 0.92, 0.4755, 0.3268], ["O", 0.7099, 0.8574, 0.1263], ["Ge", 0.2968, 0.2983, 0.1705], ["Ge", 0.7947, 0.6608, 0.634], ["O", 0.9205, 0.7235, 0.5872], ["O", 0.9922, 0.0699, 0.7831], ["O", 0.8733, 0.5062, 0.1947], ["O", 0.2004, 0.1606, 0.7606], ["O", 0.4098, 0.4071, 0.5094], ["O", 0.947, 0.6055, 0.3739], ["O", 0.478, 0.5169, 0.694], ["Ba", 0.3743, 0.9785, 0.6619], ["Ba", 0.5175, 0.4777, 0.0343], ["O", 0.4277, 0.1772, 0.7761], ["N", 0.8246, 0.5161, 0.6202], ["Ge", 0.7057, 0.9885, 0.046], ["N", 0.5594, 0.1, 0.582], ["Ba", 0.5089, 0.7163, 0.7241], ["O", 0.8034, 0.433, 0.398], ["Ba", 0.5906, 0.7942, 0.3852], ["Ba", 0.5149, 0.3536, 0.3308], ["Ge", 0.5457, 0.1774, 0.7031], ["Ba", 0.5209, 0.0777, 0.1963], ["N", 0.6634, 0.1386, 0.7773], ["O", 0.3427, 0.4874, 0.9293], ["O", 0.233, 0.6036, 0.3026], ["O", 0.6227, 0.4453, 0.5024], ["Ba", 0.2162, 0.4317, 0.4398], ["O", 0.2919, 0.1481, 0.5562], ["O", 0.3969, 0.6294, 0.1335], ["Ge", 0.6352, 0.0198, 0.8596], ["Ge", 0.802, 0.9212, 0.2203], ["O", 0.0106, 0.1509, 0.3276]]}, "structure_after_r2scan": {"lattice_angstrom": [[12.635, 0.292, 0.215], [0.292, 12.779, 0.112], [0.215, 0.112, 12.236]], "sites_fractional": [["Ba", 0.3107, 0.3452, 0.759], ["O", 0.0956, 0.8226, 0.8787], ["O", 0.7792, 0.9219, 0.3719], ["Ba", 0.7403, 0.2615, 0.5592], ["Ge", 0.5358, 0.1465, 0.4415], ["N", 0.04, 0.2726, 0.8987], ["O", 0.5213, 0.0193, 0.3869], ["Ge", 0.7378, 0.5201, 0.5075], ["O", 0.0058, 0.235, 0.1412], ["O", 0.1901, 0.3185, 0.0631], ["O", 0.2118, 0.9059, 0.5684], ["Ge", 0.2914, 0.5378, 0.1826], ["O", 0.3589, 0.9999, 0.1641], ["N", 0.7791, 0.9697, 0.9145], ["Ge", 0.1794, 0.1896, 0.6104], ["Ba", 0.0116, 0.4486, 0.0423], ["Ge", 0.0018, 0.6546, 0.4889], ["O", 0.1895, 0.553, 0.086], ["Ba", 0.802, 0.2395, 0.237], ["Ge", 0.0523, 0.2611, 0.2815], ["O", 0.5219, 0.6809, 0.9466], ["Ba", 0.3699, 0.067, 0.9566], ["Ba", 0.057, 0.8622, 0.677], ["O", 0.7233, 0.5566, 0.003], ["N", 0.787, 0.0554, 0.1538], ["O", 0.312, 0.8987, 0.8504], ["O", 0.0679, 0.7634, 0.4387], ["Ge", 0.5164, 0.4474, 0.6231], ["O", 0.4655, 0.8169, 0.5356], ["O", 0.3844, 0.2241, 0.1152], ["O", 0.559, 0.3329, 0.7012], ["O", 0.1209, 0.5328, 0.8708], ["Ba", 0.2961, 0.0588, 0.3686], ["Ba", 0.0848, 0.7286, 0.2313], ["O", 0.5698, 0.9418, 0.7807], ["Ge", 0.3009, 0.8813, 0.1626], ["N", 0.5858, 0.0367, 0.0028], ["O", 0.0701, 0.1197, 0.5702], ["Ge", 0.9548, 0.1195, 0.658], ["Ba", 0.7124, 0.7502, 0.9395], ["O", 0.7099, 0.6562, 0.4919], ["Ba", 0.992, 0.9777, 0.4083], ["Ba", 0.0013, 0.4419, 0.7092], ["Ge", 0.2246, 0.8212, 0.9224], ["Ge", 0.4075, 0.69, 0.026], ["O", 0.6468, 0.2126, 0.3768], ["Ba", 0.7026, 0.9428, 0.6106], ["N", 0.193, 0.2299, 0.2861], ["O", 0.9009, 0.2427, 0.6856], ["Ge", 0.7529, 0.463, 0.1017], ["Ba", 0.9866, 0.9514, 0.0081], ["Ba", 0.825, 0.2067, 0.9007], ["Ba", 0.2836, 0.7525, 0.4689], ["O", 0.4057, 0.7892, 0.1244], ["O", 0.0837, 0.557, 0.5452], ["O", 0.2364, 0.8577, 0.2877], ["O", 0.6489, 0.4078, 0.1748], ["N", 0.1411, 0.0924, 0.9796], ["N", 0.7187, 0.7521, 0.7239], ["O", 0.2002, 0.8621, 0.0654], ["O", 0.8861, 0.0241, 0.5975], ["O", 0.9459, 0.8874, 0.2133], ["N", 0.0268, 0.402, 0.2986], ["O", 0.8238, 0.3565, 0.0395], ["N", 0.2909, 0.691, 0.9391], ["O", 0.1506, 0.3237, 0.6188], ["O", 0.3199, 0.4073, 0.2262], ["Ge", 0.2345, 0.5605, 0.9374], ["O", 0.435, 0.2187, 0.3711], ["Ge", 0.0985, 0.2215, 0.0298], ["Ge", 0.0977, 0.1469, 0.8478], ["Ge", 0.9111, 0.4836, 0.3183], ["O", 0.7231, 0.8625, 0.1429], ["Ge", 0.2741, 0.2834, 0.1759], ["Ge", 0.7852, 0.6653, 0.636], ["O", 0.9137, 0.7162, 0.5876], ["O", 0.0015, 0.0655, 0.7869], ["O", 0.8528, 0.5176, 0.1888], ["O", 0.2034, 0.1477, 0.7496], ["O", 0.3977, 0.4335, 0.5594], ["O", 0.9424, 0.609, 0.3665], ["O", 0.5201, 0.5432, 0.7188], ["Ba", 0.3754, 0.9879, 0.6541], ["Ba", 0.5466, 0.4756, 0.9231], ["O", 0.4264, 0.1767, 0.7831], ["N", 0.8118, 0.5199, 0.6299], ["Ge", 0.715, 0.9871, 0.051], ["N", 0.5667, 0.1284, 0.5819], ["Ba", 0.5044, 0.7439, 0.7282], ["O", 0.7993, 0.4401, 0.4003], ["Ba", 0.5893, 0.823, 0.3754], ["Ba", 0.5161, 0.3926, 0.3303], ["Ge", 0.5483, 0.1877, 0.7141], ["Ba", 0.533, 0.114, 0.1924], ["N", 0.6678, 0.1472, 0.7842], ["O", 0.3407, 0.4737, 0.9099], ["O", 0.253, 0.6019, 0.3008], ["O", 0.6169, 0.4488, 0.5127], ["Ba", 0.2135, 0.4197, 0.4362], ["O", 0.2955, 0.1552, 0.5459], ["O", 0.41, 0.574, 0.113], ["Ge", 0.6447, 0.0242, 0.8607], ["Ge", 0.8109, 0.9317, 0.2324], ["O", 0.9676, 0.1774, 0.3531]]}, "run_times": ["r²SCAN and HSE06 on the channel's crystal in our DFT code (4 atoms): 11 s on 16 vCPUs (Intel Xeon).", "melt, quench and vibrations of the glass with PET-MAD, 6 runs (104 atoms): 1,590 to 1,900 s each on 4 vCPUs (AMD EPYC).", "r²SCAN relaxation of the glass in our DFT code, 5 runs (104 atoms): 403 to 1,474 s each on 16 vCPUs (AMD EPYC, Intel Xeon).", "levels of the glass in our DFT code, once with HSE06 and twice with dielectric-dependent PBE0, 5 runs (104 atoms): 392 to 840 s each on 16 vCPUs (AMD EPYC, Intel Xeon).", "r²SCAN relaxation of the glass in our DFT code, with no result: 1,217 s on 16 vCPUs (Intel Xeon).", "melt and quench of the insulator on the channel with PET-MAD, 10 runs (285 atoms): 791 to 2,849 s each on 16 vCPUs (AMD EPYC, Intel Xeon).", "r²SCAN relaxation of the stack in our DFT code, 10 runs (375 atoms): 544 to 3,599 s each on 16 vCPUs (AMD EPYC, Intel Xeon)."]}